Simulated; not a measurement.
{"formula": "La6CoRh2Pd", "space_group": "R3", "property": "relaxed structure and formation energy", "method": {"name": "r²SCAN", "program": "dft", "known_error": "On alloys and other crystals with few anions or none in our tests, it missed measured formation enthalpies by 0.05 eV per atom and volumes by 1.5% on average. Its competing phases and elements may have used any of our builds. Put on one zero, their energies agreed within 0.13 meV per atom in nine of ten, but about one magnetic run in fifty ended in another state."}, "notes": ["A learned potential took the relaxation's first steps, and DFT finished it. No distortion of lower symmetry was looked for, except any that an order of spins or orbitals brings, so the crystal may be unstable against one.", "The hull is built from a list of measured and predicted phases of these elements, in the same method. Most of those were relaxed by a learned potential and then loosely by DFT, which in a few left the potential's cell as it was.", "In our tests the cohesive energies of 22 transition metals missed by 0.4 eV per atom on average, and a compound carries its elements' errors in proportion.", "The states at the Fermi level are averaged over about 0.1 eV.", "A label such as La1 counts that element's sites, in the structure's order.", "Our list of phases has no other structure of this formula, so none was compared.", "r²SCAN puts the magnetic metals Cr, Fe and Co too low in energy beside many of their compounds, so one that has been made can seem unstable, most of all where that element is among its competing phases. In our tests, the formation energies of CoSb, Co₂P, Zr₂Co, HfCo₂, FeGe, FeSi and Cr₃Si lay about 0.1 to 0.2 eV per atom above measured ones, but those of Pt's alloys with Cr or Fe (CrPt₃, FePt, FePt₃ and Fe₃Pt) lay about as far below."], "values": {"formation_energy_eV_per_atom": -0.471, "energy_above_hull_meV_per_atom": 83, "cohesive_energy_eV_per_atom": 4.8, "band_gap_eV": 0.0, "states_at_fermi_level_per_eV_per_atom": 0.76, "unenhanced_sommerfeld_coefficient_mJ_per_K2_per_mol_of_atoms": 1.78, "density_g_per_cm3": 6.85, "volume_Å3_per_atom": 29.22, "magnetic_order": "none", "dimensions_of_bonding": 3, "is_polar": true, "nearest_neighbours_Å": {"La–Co": 2.76, "La–Rh": 2.87, "La–Pd": 2.98}, "neighbours": {"La1": "1 Co at 2.76 Å, 2 Rh at 2.87 and 2.95 Å, 1 Pd at 3.04 Å and 9 La at 3.94 to 4.18 Å", "La2": "1 Co at 2.87 Å, 2 Rh at 2.88 and 2.94 Å, 1 Pd at 2.98 Å and 9 La at 3.94 to 4.18 Å", "Co": "6 La (3 at 2.76 and 3 at 2.87 Å) and 1 Rh at 3.12 Å", "Rh1": "6 La (3 at 2.88 and 3 at 2.95 Å) and 1 Pd at 3.04 Å", "Rh2": "6 La (3 at 2.87 and 3 at 2.94 Å) and 1 Co at 3.12 Å", "Pd": "6 La (3 at 2.98 and 3 at 3.04 Å) and 1 Rh at 3.04 Å"}, "lowest_mixture_of_other_formulas": [{"formula": "La7Rh3", "space_group": "P6_3mc", "share_of_atoms": 0.667, "formation_energy_eV_per_atom": -0.572, "structure_is_from": "the Materials Project"}, {"formula": "LaPd", "space_group": "Cmcm", "share_of_atoms": 0.2, "formation_energy_eV_per_atom": -0.844, "structure_is_from": "the Materials Project"}, {"formula": "LaCo3", "space_group": "R-3m", "share_of_atoms": 0.133, "formation_energy_eV_per_atom": -0.036, "structure_is_from": "Alexandria"}], "energy_above_that_mixture_meV_per_atom": 83}, "structure": {"cell": {"a": 7.153, "c": 19.782}, "sites": [["La", "9b", -0.0012, 0.6561, 0], ["La", "9b", 0.009, 0.354, 0.1717], ["Co", "3a", 0, 0, 0.5929], ["Rh", "3a", 0, 0, 0.244], ["Rh", "3a", 0, 0, 0.7507], ["Pd", "3a", 0, 0, 0.0902]], "relaxed_in": "r²SCAN", "before_relaxation": {"source": "a calculated one from the Alexandria database", "space_group": "R3", "cell": {"a": 7.161, "c": 19.863}, "sites": [["La", "9b", 0.0006, 0.6589, 0], ["La", "9b", 0.0084, 0.3554, 0.1717], ["Co", "3a", 0, 0, 0.5919], ["Rh", "3a", 0, 0, 0.2448], ["Rh", "3a", 0, 0, 0.7505], ["Pd", "3a", 0, 0, 0.0905]]}}, "notes_on_the_results": {"notes": ["The formation energy is relative to double hcp La, ferromagnetic fcc Co (lower in r²SCAN than its usual form), fcc Rh and fcc Pd (ferromagnetic in r²SCAN, unlike the real metal; the moments lower that metal by about 10 meV per Pd atom).", "No lower state came from starting with parallel spins."]}, "run_times": {"relaxation_and_ground_state": ["The learned potential PET-OMat, first guess at the structure, which DFT may not use (10 atoms): 9 s on 4 vCPUs (AMD EPYC).", "r²SCAN single point, 4 runs (10 atoms): from 26 s (5×5×5 k-mesh, light settings) to 75 s (50 k-points, spin-polarised) on 4 vCPUs (AMD EPYC), summing to 3.2 min.", "r²SCAN single point (10 atoms, 7×7×7 k-mesh): 23 s on 16 vCPUs (AMD EPYC).", "r²SCAN relaxation (10 atoms, 162 k-points, 5 steps): 21 s on 16 vCPUs (AMD EPYC).", "r²SCAN single point with band energies (10 atoms, 196 k-points, bands at 145 k-points): 24 s on 16 vCPUs (AMD EPYC).", "Together these used 32 vCPU-minutes."]}}